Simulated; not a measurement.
{"formula": "Ba2CaTe3", "space_group": "Fddd", "property": "spin–orbit splittings at the band edges", "method": {"name": "r²SCAN with spin–orbit coupling", "program": "dft", "known_error": "In our tests on 11 semiconductors with no atom heavier than tellurium, r²SCAN's split-off energies were typically 5% under the measured ones (in Carrier and Wei, arXiv:cond-mat/0403409), while its gaps are usually too narrow, and its spin splittings have had only one test against measurement (Sakano et al., arXiv:1205.3005)."}, "notes": ["The bands, and so the gap, were made self-consistent with spin–orbit coupling, with no atom moved.", "The crystal has an inversion, which with time reversal keeps every level twofold, so no band's spins are split.", "Coordinates of k are in the reciprocal axes of the conventional cell.", "The remaining notes are on the crystal's structure and ground state.", "The gap in r²SCAN+rVV10 is typically 20 to 30% too narrow, by our tests.", "With spin–orbit coupling a gap in r²SCAN+rVV10 is usually too narrow, so it needn't be nearer the real one than the gap without."], "caution": "The crystal's structure or ground state is in some doubt; see the notes after the results.", "values": {"r²SCAN_gap_without_the_coupling_eV": 1.87, "r²SCAN_gap_with_the_coupling_eV": 1.61, "valence_top_at": "Γ", "conduction_bottom_at": "zone-boundary point k = (0, 1, 0)", "valence_spin_splitting_meV": 0, "valence_spin_splitting_coefficient_α_eV_Å": 0, "conduction_spin_splitting_meV": 0, "conduction_spin_splitting_coefficient_α_eV_Å": 0}, "structure": {"origin_choice": 2, "cell": {"a": 9.608, "b": 13.616, "c": 28.826}, "sites": [["Ba", "16g", 0.125, 0.125, 0.0431], ["Ba", "16g", 0.125, 0.125, 0.3731], ["Ca", "16g", 0.125, 0.125, 0.5412], ["Te", "16e", 0.3948, 0.125, 0.125], ["Te", "32h", 0.1152, 0.3663, 0.7119]], "relaxed_in": "r²SCAN+rVV10", "starting_structure": "a calculated one from the Alexandria database"}, "ground_state": {"method": "r²SCAN+rVV10", "program": "dft", "energy_above_hull_meV_per_atom": 32, "magnetic_order": "none"}, "notes_on_the_results": {"notes": ["Without the coupling, the valence edge at Γ has three levels within 35 meV. With it, the second pair of levels there lies 21 meV lower than the first, and the third 576 meV lower. The closest fit to one threefold level has a split-off energy of 565 meV. That doesn't count as a value, since without the coupling another level lies 499 meV lower, and the coupling here may be strong enough to mingle the two.", "Without the coupling, the conduction edge isn't a threefold level that lies clear of the other bands, so it gets no split-off energy.", "The remaining notes are on the crystal's structure and ground state.", "Another structure of this formula, one from OQMD in space group P-3m1, lies 7 meV per atom below the crystal.", "The ground state's band edges weren't searched for again with spin–orbit coupling, so its gap with that may be too wide."]}, "run_times": {"this_property": ["r²SCAN single point (24 atoms, 15 k-points): 33 s on 4 vCPUs (Intel Xeon).", "r²SCAN single point (24 atoms, 48 k-points): 22 s on 16 vCPUs (Intel Xeon).", "r²SCAN single point with band energies, 3 runs (24 atoms, 15 k-points): from 22 s (bands at 10 k-points) to 64 s (bands at 42 k-points) on 16 vCPUs (Intel Xeon), summing to 2.2 min.", "r²SCAN+SOC single point with band energies (24 atoms, 15 k-points, with a search for the band edges over many further k-points): 26 s on 16 vCPUs (AMD EPYC).", "Together these used 50 vCPU-minutes."]}}